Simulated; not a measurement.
{"material": "amorphous SiO₂/largely crystalline HfO₂ with an oxide layer of 75% Ag and 25% Ti", "family": "dipole layers between amorphous silica and largely crystalline hafnia", "design": {"dopant": "Ag", "codopant": "Ti", "share": 25}, "added_cations_1e14_per_cm2": {"Ag": 5.44, "Ti": 1.81}, "method": "Learned potentials made this structure. NEP89 quenched the two films, and PET-MAD relaxed them, and then, with every mass set to 25 u, melted the middle of the stack at 5000 K, held it at 3200 K for 4.5 ps, cooled it to 1400 K in 9 ps and then to 100 K, and relaxed it. r²SCAN at 500 eV (PAW, Γ point, dipole correction) then relaxed it for up to 12 steps, towards 0.12 eV/Å. Atoms tagged 0 stayed where the potentials put them, and those tagged 2 moved as one body. The undoped stacks' and crystalline oxides' values were calculated beforehand in the DFT code, with the same PAW files. A threshold shift is the vacuum step of a blank, which is the same stack with a layer of HfO₂, less this stack's.", "check_against_measurements": "This method missed its check: for six elements, differences between mean shifts were 0.32 V off, where 0.25 was allowed and predicting no change gives 0.44. That supports a large change's direction, and not its size. The other quantities are unchecked. No measured shift was compared for Ag. Measured with Ti alone, in other stacks: about +0.25 V for 1 nm of its oxide (Maeng et al., Applied Physics Letters 96, 082905, 2010).", "limits": "There is no silicon channel, gate metal or fixed charge, and the layer was put at the interface by hand. The potentials have no explicit long-range electrostatics. PET-MAD's energies favour large dipoles more than r²SCAN's do, so it probably exaggerates differences between layers. The slab's free faces can set its gap. The melt's height is fixed by an assumed volume for each oxide, which the added thickness mostly repeats.", "note": "This is one small glass. Its step scatters from glass to glass by 0.6 to 1.2 V, depending on the layer, so only the mean of many is a prediction. A state's shares are as the DFT code divides it among the atoms, and another division would give other shares.", "zero_of_the_shifts": "The blank only adds HfO₂ to HfO₂, which should shift nothing, yet its vacuum step lies 0.26 ± 0.05 V from that of the stack with no layer, for an unknown cause. So the zero of these shifts is unsure by about that much, and those from the blank were mostly more negative than the measured ones.", "threshold_shift_of_all_cells_V": {"mean": -0.882, "standard_error": 0.079, "cells": 122, "mean_from_the_stack_with_no_layer": -0.603}, "r2SCAN": {"vacuum_step_hafnia_less_silica_eV": -0.387, "slab_gap_eV": 2.743, "highest_filled_state_shares": {"Si": 0.02, "O": 0.39, "Hf": 0.0, "Ag": 0.59, "Ti": 0.0}, "lowest_empty_state_shares": {"Si": 0.06, "O": 0.41, "Hf": 0.03, "Ag": 0.27, "Ti": 0.23}, "threshold_shift_V": -1.032, "largest_force_left_eV_per_angstrom": 0.086, "dopants": {"Ag": {"effective_coordination_number": 3.1, "oxygen_bond_angstrom": 2.283, "share_of_its_oxygens_on_Si": 0.71, "share_of_its_oxygens_on_Hf": 0.35}, "Ti": {"effective_coordination_number": 4.14, "oxygen_bond_angstrom": 1.853, "share_of_its_oxygens_on_Si": 0.33, "share_of_its_oxygens_on_Hf": 0.67}}, "Si_O_Si_bridges": 41, "oxygens_on_one_Si": 14, "O_O_bonds": 0}, "structure_from_the_learned_potentials": {"cell_angstrom": [10.5, 10.5, 29.0], "elements": "Si O O Si Si Si Si O O Si Si O Si O O O O O O Si O O Si O O O O Si O Si O Si O O O O O O Si O O O Si O Si O Si Si O Si O Si Si O O Si O O O O O O O Si O Si O O O O O O O O O Hf Hf Hf O O O Hf O Hf O Hf O Hf Hf Hf O O O Hf O O Hf Hf O O Hf Hf O O O Hf O O Hf O O Hf O O O O O Hf Hf O O Hf O O Hf O O Hf Hf O O O O O O O O O O O Hf O O O Ag O Ag O Ag Ag O O Ag Ti O Ti Ag O O", "tags": "000110000011010101110110011001011111011101001111100011011110010010101010121212222212222122112112112121211122111211212122112212222111211211211122111111111111111", "positions_angstrom": [[0.76, 0.581, 6.139], [4.452, 4.374, 8.305], [8.65, 3.185, 7.028], [0.873, 5.138, 18.276], [9.25, 3.542, 10.592], [4.683, 7.5, 6.839], [5.706, 1.906, 6.232], [0.191, 9.733, 6.846], [2.17, 0.05, 5.487], [8.631, 1.666, 6.439], [5.933, 8.39, 10.168], [4.568, 7.599, 10.57], [9.533, 9.768, 7.989], [6.613, 2.394, 15.893], [4.379, 6.017, 6.226], [0.122, 2.714, 10.913], [1.183, 1.844, 7.065], [4.194, 7.479, 15.058], [1.525, 4.3, 12.599], [1.108, 2.819, 12.211], [5.341, 3.475, 5.967], [5.624, 9.821, 9.372], [8.389, 4.984, 13.188], [3.704, 10.429, 7.742], [3.813, 7.754, 8.195], [2.464, 1.91, 11.947], [9.149, 8.253, 11.519], [9.352, 4.511, 7.632], [2.787, 3.875, 6.328], [8.353, 7.12, 16.43], [4.206, 8.718, 5.848], [0.052, 5.986, 15.199], [10.032, 9.903, 9.576], [1.699, 6.518, 18.631], [6.619, 8.654, 11.596], [8.849, 0.456, 11.847], [7.197, 1.58, 5.689], [7.826, 8.962, 13.794], [3.207, 4.361, 9.421], [9.636, 4.962, 14.307], [8.646, 0.603, 7.682], [3.864, 3.841, 10.776], [1.56, 3.396, 7.276], [2.054, 3.38, 8.821], [3.216, 7.417, 9.678], [9.555, 7.273, 15.354], [9.763, 9.72, 11.172], [3.94, 2.338, 11.439], [2.027, 8.202, 10.38], [7.62, 7.162, 7.987], [9.89, 1.242, 5.446], [4.726, 0.668, 8.772], [7.832, 8.043, 12.514], [5.082, 2.367, 12.555], [8.622, 8.436, 7.984], [9.853, 0.669, 13.203], [6.927, 7.239, 9.465], [4.212, 1.39, 10.101], [7.586, 0.194, 17.369], [9.582, 4.357, 9.228], [0.354, 4.46, 6.997], [0.348, 10.022, 12.422], [4.675, 0.869, 5.512], [4.265, 4.461, 6.681], [0.241, 2.016, 13.358], [3.661, 10.243, 6.117], [2.689, 5.86, 9.587], [8.454, 5.859, 7.403], [1.376, 6.562, 14.449], [5.608, 1.663, 7.849], [7.293, 3.898, 13.63], [6.298, 7.531, 7.1], [4.271, 5.174, 19.927], [6.501, 1.662, 23.552], [7.515, 5.757, 16.419], [5.063, 1.661, 22.026], [7.338, 10.076, 15.396], [10.318, 5.156, 22.022], [6.175, 10.41, 21.739], [8.946, 5.155, 23.49], [3.649, 6.916, 21.546], [10.313, 1.66, 22.023], [0.393, 5.37, 16.691], [5.061, 8.662, 22.032], [3.647, 10.414, 21.543], [7.648, 10.409, 23.124], [8.908, 3.401, 21.538], [3.629, 7.042, 19.375], [7.651, 6.909, 23.124], [7.652, 3.406, 23.122], [7.743, 6.481, 12.975], [4.023, 2.354, 14.937], [3.69, 8.666, 23.504], [0.679, 8.507, 18.216], [7.668, 5.248, 19.445], [8.901, 6.911, 21.539], [3.702, 10.422, 19.433], [8.582, 0.067, 19.238], [1.249, 8.661, 23.551], [10.296, 5.056, 19.549], [2.398, 6.911, 23.128], [8.715, 3.54, 19.398], [6.184, 3.409, 21.73], [1.876, 1.182, 16.578], [9.752, 3.064, 17.725], [3.646, 3.298, 19.368], [0.935, 3.408, 21.731], [6.507, 5.157, 23.552], [0.797, 1.761, 18.108], [7.475, 1.912, 19.211], [1.841, 3.823, 18.37], [2.4, 3.408, 23.125], [2.365, 1.506, 19.383], [5.509, 10.495, 15.124], [0.928, 6.91, 21.738], [7.489, 8.899, 19.545], [0.926, 10.412, 21.737], [8.335, 7.157, 19.606], [2.396, 10.412, 23.128], [8.942, 8.661, 23.494], [9.234, 7.412, 17.791], [3.564, 0.612, 15.623], [3.691, 1.661, 23.5], [3.656, 3.407, 21.542], [6.044, 1.696, 17.744], [6.176, 6.912, 21.74], [1.255, 5.158, 23.551], [10.312, 8.661, 22.024], [5.067, 5.158, 22.027], [10.064, 8.453, 19.937], [4.747, 8.67, 19.928], [4.682, 6.741, 17.759], [8.898, 10.411, 21.537], [1.782, 8.429, 16.522], [4.893, 1.613, 19.894], [6.502, 8.66, 23.554], [9.004, 0.62, 14.564], [5.087, 4.802, 15.069], [1.249, 1.664, 23.552], [10.003, 1.694, 19.909], [5.581, 6.474, 16.1], [2.332, 8.933, 19.202], [3.695, 5.16, 23.496], [8.941, 1.656, 23.497], [6.362, 3.72, 9.414], [4.888, 3.29, 17.886], [1.226, 6.426, 11.827], [7.925, 2.704, 10.367], [2.624, 9.226, 12.207], [6.861, 1.33, 11.954], [2.75, 9.756, 14.31], [10.307, 10.359, 18.064], [3.065, 4.591, 14.104], [5.674, 3.167, 14.512], [4.462, 0.362, 17.567], [2.515, 8.045, 14.968], [9.039, 2.83, 15.607], [7.099, 8.156, 16.222], [9.109, 4.659, 11.775]]}, "structure_after_r2SCAN": {"cell_angstrom": [10.5, 10.5, 29.0], "elements": "Si O O Si Si Si Si O O Si Si O Si O O O O O O Si O O Si O O O O Si O Si O Si O O O O O O Si O O O Si O Si O Si Si O Si O Si Si O O Si O O O O O O O Si O Si O O O O O O O O O Hf Hf Hf O O O Hf O Hf O Hf O Hf Hf Hf O O O Hf O O Hf Hf O O Hf Hf O O O Hf O O Hf O O Hf O O O O O Hf Hf O O Hf O O Hf O O Hf Hf O O O O O O O O O O O Hf O O O Ag O Ag O Ag Ag O O Ag Ti O Ti Ag O O", "tags": "000110000011010101110110011001011111011101001111100011011110010010101010121212222212222122112112112121211122111211212122112212222111211211211122111111111111111", "positions_angstrom": [[0.76, 0.581, 6.139], [4.452, 4.374, 8.305], [8.65, 3.185, 7.028], [0.799, 5.249, 18.063], [9.198, 3.486, 10.531], [4.683, 7.5, 6.839], [5.706, 1.906, 6.232], [0.191, 9.733, 6.846], [2.17, 0.05, 5.487], [8.631, 1.666, 6.439], [5.9, 8.386, 10.145], [4.537, 7.596, 10.561], [9.533, 9.768, 7.989], [6.526, 2.415, 15.73], [4.379, 6.017, 6.226], [0.052, 2.63, 10.841], [1.183, 1.844, 7.065], [4.133, 7.517, 14.774], [1.457, 4.308, 12.415], [1.052, 2.805, 12.116], [5.341, 3.475, 5.967], [5.611, 9.823, 9.355], [8.302, 4.982, 13.08], [3.704, 10.429, 7.742], [3.813, 7.754, 8.195], [2.417, 1.903, 11.873], [9.119, 8.248, 11.431], [9.352, 4.511, 7.632], [2.787, 3.875, 6.328], [8.263, 7.166, 16.187], [4.206, 8.718, 5.848], [-0.017, 6.044, 14.992], [10.052, 9.912, 9.556], [1.61, 6.631, 18.425], [6.591, 8.682, 11.555], [8.82, 0.471, 11.774], [7.197, 1.58, 5.689], [7.847, 8.986, 13.697], [3.198, 4.371, 9.414], [9.566, 4.974, 14.167], [8.646, 0.603, 7.682], [3.862, 3.85, 10.766], [1.56, 3.396, 7.276], [2.054, 3.38, 8.821], [3.194, 7.42, 9.657], [9.471, 7.318, 15.115], [9.737, 9.724, 11.139], [3.897, 2.336, 11.397], [1.982, 8.239, 10.266], [7.62, 7.162, 7.987], [9.89, 1.242, 5.446], [4.726, 0.668, 8.772], [7.809, 8.048, 12.439], [5.057, 2.33, 12.488], [8.622, 8.436, 7.984], [9.812, 0.682, 13.142], [6.9, 7.234, 9.453], [4.179, 1.392, 10.075], [7.453, 0.237, 17.203], [9.582, 4.357, 9.228], [0.354, 4.46, 6.997], [0.293, 10.002, 12.409], [4.675, 0.869, 5.512], [4.265, 4.461, 6.681], [0.213, 2.021, 13.291], [3.661, 10.243, 6.117], [2.674, 5.864, 9.574], [8.454, 5.859, 7.403], [1.287, 6.601, 14.191], [5.608, 1.663, 7.849], [7.196, 3.908, 13.497], [6.298, 7.531, 7.1], [4.202, 5.296, 19.677], [6.423, 1.782, 23.3], [7.431, 5.799, 16.177], [4.985, 1.781, 21.774], [7.237, 10.135, 15.241], [10.24, 5.276, 21.77], [6.097, 10.53, 21.487], [8.868, 5.275, 23.238], [3.571, 7.036, 21.295], [10.235, 1.78, 21.771], [0.351, 5.474, 16.481], [4.982, 8.782, 21.78], [3.569, 10.534, 21.292], [7.57, 10.529, 22.872], [8.829, 3.52, 21.287], [3.535, 7.159, 19.13], [7.573, 7.028, 22.872], [7.574, 3.525, 22.87], [7.673, 6.483, 12.857], [3.904, 2.418, 14.788], [3.612, 8.786, 23.252], [0.588, 8.622, 17.948], [7.574, 5.345, 19.201], [8.823, 7.03, 21.287], [3.602, 10.528, 19.192], [8.519, 0.146, 19.022], [1.171, 8.781, 23.299], [10.215, 5.178, 19.328], [2.32, 7.03, 22.876], [8.64, 3.653, 19.162], [6.106, 3.529, 21.479], [1.809, 1.207, 16.388], [9.716, 3.207, 17.512], [3.569, 3.43, 19.12], [0.857, 3.528, 21.479], [6.429, 5.276, 23.3], [0.727, 1.856, 17.885], [7.424, 2.017, 18.997], [1.773, 3.942, 18.161], [2.322, 3.528, 22.873], [2.291, 1.626, 19.15], [5.426, 10.539, 14.858], [0.849, 7.03, 21.486], [7.405, 8.98, 19.349], [0.847, 10.531, 21.486], [8.26, 7.251, 19.362], [2.318, 10.532, 22.876], [8.864, 8.78, 23.242], [9.149, 7.495, 17.538], [3.496, 0.655, 15.424], [3.613, 1.781, 23.248], [3.578, 3.527, 21.291], [5.946, 1.783, 17.596], [6.098, 7.031, 21.488], [1.176, 5.278, 23.299], [10.234, 8.781, 21.772], [4.989, 5.278, 21.775], [9.981, 8.581, 19.679], [4.648, 8.784, 19.676], [4.559, 6.84, 17.499], [8.82, 10.531, 21.285], [1.702, 8.459, 16.264], [4.828, 1.721, 19.632], [6.424, 8.78, 23.302], [8.934, 0.666, 14.481], [4.988, 4.848, 14.872], [1.171, 1.784, 23.301], [9.937, 1.79, 19.664], [5.488, 6.524, 15.873], [2.239, 9.063, 18.911], [3.617, 5.279, 23.244], [8.863, 1.775, 23.245], [6.332, 3.758, 9.439], [4.8, 3.396, 17.638], [1.071, 6.48, 11.717], [7.881, 2.647, 10.258], [2.6, 9.318, 12.031], [6.818, 1.266, 11.907], [2.684, 9.807, 14.11], [10.21, 10.462, 17.807], [3.053, 4.702, 13.812], [5.567, 3.181, 14.37], [4.39, 0.434, 17.338], [2.447, 8.081, 14.713], [8.919, 2.887, 15.446], [6.996, 8.198, 16.026], [9.029, 4.61, 11.689]]}, "run_times": ["melt and quench of 2 cells with the learned potential PET-MAD, 64 runs (159 atoms): 2,038 to 5,096 s each on 4 vCPUs (AMD EPYC, Intel Xeon).", "r²SCAN relaxation, 122 runs (159 atoms): 91 to 1,051 s each on 16 vCPUs (AMD EPYC, Intel Xeon).", "HSE06 single point, 4 runs (159 atoms): 439 to 852 s each on 16 vCPUs (AMD EPYC, Intel Xeon)."]}